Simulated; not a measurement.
{"series": "Metals at charge +2 in amorphous SiOₓ with x = 1.5", "what_changes": "the metal", "about": "These values are gathered from the members' own records, and the series may have further members that aren't given here. A pair of members is compared in the methods that have both. The methods disagree on it if two put it in opposite orders, each by more than any stated margin, and it's otherwise too close to tell if one is within that margin. Signs are counted likewise. A percentage is null where the mean size is within the margin. Agreement between methods doesn't show that they're right.", "quantities": [{"quantity": "the barrier to moving 10 Å from the lowest site, in eV", "methods_and_checks": ["Plane-wave PAW DFT, at Γ, as means over one to four periodic amorphous cells. The cells were quenched by a learned potential, or built by bond switching with an assumed chemistry and annealed by one, and then relaxed by DFT. r²SCAN found the structures. The other methods are single points at its lowest sites and its one or two highest tops, and may themselves prefer others. DD-PBE0 is PBE0 with 1/ε∞ of exact exchange. The guest is one added atom, and a charge is the whole cell's. The barriers missed their check, as singly charged ions' barriers in SiO₂ and As₂Se₃ were about a quarter too low, and most other films and charges are unchecked. Cells scatter by about 20%, and barriers over 2.8 eV are usually too high, as lower chains are missed."], "members": [{"member": "Sr", "note": "r²SCAN's cells give 1.04 and 1.82.", "r²SCAN": 1.43, "r²SCAN+rVV10": 1.43, "PBEsol": 1.25, "HSE06": 1.41, "DD-PBE0": 1.39}, {"member": "Ba", "note": "r²SCAN's cells give 1.76 and 2.01.", "r²SCAN": 1.89, "r²SCAN+rVV10": 1.86, "PBEsol": 1.65, "HSE06": 1.87, "DD-PBE0": 1.84}], "agreement": {"margin": 0.15, "all methods": {"on_each_member's_sign": {"agree": 2, "disagree": 0}, "on_each_pair's_order": {"agree": 1, "disagree": 0}}, "r²SCAN+rVV10 against r²SCAN": {"on_each_member's_sign": {"agree": 2, "disagree": 0}, "on_each_pair's_order": {"agree": 1, "disagree": 0}, "mean_difference": -0.015, "mean_absolute_difference_as_percent_of_the_mean_size": 0.9, "mean_absolute_difference_in_changes_between_members_as_percent_of_their_mean_size": 6.5}, "PBEsol against r²SCAN": {"on_each_member's_sign": {"agree": 2, "disagree": 0}, "on_each_pair's_order": {"agree": 1, "disagree": 0}, "mean_difference": -0.21, "mean_absolute_difference_as_percent_of_the_mean_size": 12.7, "mean_absolute_difference_in_changes_between_members_as_percent_of_their_mean_size": 13.0}, "HSE06 against r²SCAN": {"on_each_member's_sign": {"agree": 2, "disagree": 0}, "on_each_pair's_order": {"agree": 1, "disagree": 0}, "mean_difference": -0.02, "mean_absolute_difference_as_percent_of_the_mean_size": 1.2, "mean_absolute_difference_in_changes_between_members_as_percent_of_their_mean_size": 0.0}, "DD-PBE0 against r²SCAN": {"on_each_member's_sign": {"agree": 2, "disagree": 0}, "on_each_pair's_order": {"agree": 1, "disagree": 0}, "mean_difference": -0.045, "mean_absolute_difference_as_percent_of_the_mean_size": 2.7, "mean_absolute_difference_in_changes_between_members_as_percent_of_their_mean_size": 2.2}}}]}